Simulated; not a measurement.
{"formula": "HoIr", "space_group": "Pm-3m", "property": "relaxed structure and ground state", "method": {"name": "PBE+D3", "program": "our DFT code", "in_general": "The crystal is relaxed with density functional theory in our DFT code, a plane-wave PAW code, using PBE+D3, with spin. That is PBE, a GGA functional, with the D3(BJ) correction for dispersion forces. DFT starts from a learned potential's guess (PET-MAD or PET-OMat) where that lies near the starting structure, and from the starting structure too where the guess goes far. A few collinear magnetic orders are tried wherever a moment survives, and the relaxation keeps the starting symmetry unless such an order lowers it. All this is at 0 K, for perfectly ordered crystals, without zero-point energy, spin–orbit coupling or a Hubbard U.", "caveats": ["Holding 4f in the core can leave false steps in formation energy against La and Lu, which keep it in the valence. We haven't measured them in PBE+D3. A frozen 4f shell overstates the lanthanides' contraction. In our r²SCAN tests against measured cells, insulators' volumes were typically 2% too large with Pr or Nd and 1 to 2% too small with Dy to Tm, against 0.5% too large with Y, La or Lu.", "Our PAW files hold the 4f electrons of Ho in the core, as those of a trivalent ion, so its 4f moments and levels are left out unless a method treats that shell by name."]}, "notes": ["Ho is calculated as trivalent, with its 4f electrons held in the core, so their moment and levels are left out. Its PAW file is pslibrary's, regenerated by Quantum ESPRESSO 7.5's atomic code with an added f projector that was set by agreement with VASP.", "Holding 4f in the core can leave false steps in formation energy against La and Lu, which keep it in the valence. We haven't measured them in PBE+D3. A frozen 4f shell overstates the lanthanides' contraction. In our r²SCAN tests against measured cells, insulators' volumes were typically 2% too large with Pr or Nd and 1 to 2% too small with Dy to Tm, against 0.5% too large with Y, La or Lu."], "structure": {"cell": {"a": 3.372}, "sites": [["Ho", "1a", 0, 0, 0], ["Ir", "1b", 0.5, 0.5, 0.5]], "relaxed_in": "PBE+D3", "starting_structure": "a measured one from the Crystallography Open Database", "before_relaxation": {"space_group": "Pm-3m", "cell": {"a": 3.383}, "sites": [["Ho", "1a", 0, 0, 0], ["Ir", "1b", 0.5, 0.5, 0.5]]}}, "values": {"volume_Å3_per_atom": 19.17, "density_g_per_cm3": 15.46, "formation_energy_eV_per_atom": -0.84, "band_gap_eV": 0.0, "magnetic_order_without_4f_moments": "none"}, "measured": ["Measured at an unlisted temperature: a = 3.383 Å (Acta Crystallographica 18, 837, 1965; COD 2310186). The relaxed volume is 1.0% smaller."], "notes_on_the_results": {"notes": ["Relaxed HoIr: space group Pm-3m, 2 atoms in the primitive cell, 19.17 Å³ per atom, 15.46 g/cm³", "Neighbours: Ho has 8 Ir at 2.92 Å and 6 Ho at 3.37 Å. Ir has 8 Ho at 2.92 Å and 6 Ir at 3.37 Å.", "Formation energy: −0.840 eV per atom, from hcp Ho (space group P6_3/mmc) and fcc Ir (space group Fm-3m).", "Magnetism: no moments. No lower state came from starting with parallel spins. The first, coarse run had moments, which died in the relaxation. Ho's 4f moment is left out, since its 4f electrons are held in the core.", "Band gap (PBE+D3): none, so it is a metal. The density of states at the Fermi level, averaged over about 0.1 eV, is 0.42 per eV per atom."]}, "run_times": {"this_calculation": ["Our DFT code, PBE+D3 single point, 4 runs (2 atoms): from 1 s (256 k-points, spin-polarised) to 2 s (1,372 k-points, spin-polarised, light settings) on 4 vCPUs (AMD EPYC), summing to 5 s.", "Our DFT code, PBE+D3 relaxation, 3 runs (2 atoms): from 4 s (5,488 k-points, 2 steps) to 11 s (2,916 k-points, spin-polarised, 5 steps) on 4 vCPUs (AMD EPYC), summing to 25 s.", "Our DFT code, PBE+D3 single point with band energies (2 atoms, 1,024 k-points, bands at 190 k-points): 2 s on 4 vCPUs (AMD EPYC).", "s-dftd3, D3 dispersion energies at several volumes (2 atoms): 2 s on 4 vCPUs (AMD EPYC).", "Together these used 2.3 vCPU-minutes."]}}